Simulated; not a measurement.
{"formula": "K4LaAc3Se8", "space_group": "R-3m", "property": "Bader charges", "method": {"name": "r²SCAN+rVV10, with Bader's analysis of the density", "program": "our DFT code", "known_error": "In our tests on over 100 crystals, our DFT code's and VASP's mean charges of an element differed by 0.01 e in the median, and by about 0.3 e at most, in perchlorates, where our DFT code's match a calculation with all the electrons."}, "notes": ["A Bader charge is not an oxidation state: in a salt it's usually smaller, and in an alloy it also counts how the atoms share the space.", "Our own script averages the atoms' charges, and gives any maximum of the density on a bond between two like atoms of a non-metal or metalloid to those atoms.", "The values leave out spin–orbit coupling.", "The remaining notes are on the crystal's structure and ground state.", "The gap in r²SCAN+rVV10 is typically 20 to 30% too narrow, by our tests.", "With spin–orbit coupling a gap in r²SCAN+rVV10 is usually too narrow, so it needn't be nearer the real one than the gap without."], "values": {"mean_charges_e": {"K": 0.81, "La": 1.87, "Ac": 2.0, "Se": -1.39}, "mean_basin_volumes_Å3": {"K": 22.1, "La": 22.7, "Ac": 26.0, "Se": 43.2}}, "structure": {"cell": {"a": 9.037, "c": 22.692}, "sites": [["K", "3a", 0, 0, 0], ["K", "9e", 0.5, 0, 0], ["La", "3b", 0, 0, 0.5], ["Ac", "9d", 0.5, 0, 0.5], ["Se", "6c", 0, 0, 0.2412], ["Se", "18h", 0.1634, 0.8366, 0.5732]], "relaxed_in": "r²SCAN+rVV10", "starting_structure": "a calculated one from the Alexandria database"}, "ground_state": {"method": "r²SCAN+rVV10", "program": "our DFT code", "energy_above_hull_meV_per_atom": 2, "magnetic_order": "none"}, "run_times": {"this_property": ["Our DFT code, r²SCAN+rVV10 single point with Bader charges (16 atoms, 4×4×4 k-mesh): 92 s on 4 vCPUs (Intel Xeon)."]}}